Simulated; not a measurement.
{"formula": "CaCo2Ge2", "space_group": "P4/nmm", "property": "band gap", "method": {"name": "HSE06, without phonons or spin–orbit coupling", "program": "dft", "known_error": "In our tests HSE06 closed several narrow gaps, of up to 0.3 eV, and an optical one of 0.75 eV. A zero can also be false where the real crystal has a lower symmetry."}, "notes": ["The remaining notes are on the crystal's structure and ground state.", "r²SCAN puts the magnetic metals Cr, Fe and Co too low in energy beside many of their compounds, so one that has been made can seem unstable, most of all where that element is among its competing phases.", "r²SCAN can give a metal moments that are too large, or that the real one lacks, and can choose the wrong order."], "caution": "Some of these results are doubtful; see the notes after them.", "values": {"band_gap_eV": 0.0}, "structure": {"origin_choice": 2, "cell": {"a": 4.072, "c": 9.679}, "sites": [["Ca", "2c", 0.25, 0.25, 0.2494], ["Co", "2a", 0.75, 0.25, 0], ["Co", "2c", 0.25, 0.25, 0.6252], ["Ge", "2b", 0.75, 0.25, 0.5], ["Ge", "2c", 0.25, 0.25, 0.8716]], "relaxed_in": "r²SCAN", "starting_structure": "a calculated one from the Alexandria database"}, "ground_state": {"method": "r²SCAN", "program": "dft", "energy_above_hull_meV_per_atom": 100, "band_gap_eV": 0.0, "magnetic_order": "antiferromagnetic"}, "notes_on_the_results": {"notes": ["The moments change markedly in HSE06: one on Co is 1.65 μB, against 0.00 μB in r²SCAN.", "In a metal a hybrid usually overstates the moments of d electrons, so the larger moment needn't be the right one.", "The remaining notes are on the crystal's structure and ground state.", "The crystal lies 100 meV per atom above another structure of this formula, one from the Materials Project in space group I4/mmm.", "In its magnetic order, a distortion strains the crystal by up to 0.2%, which is averaged out in the structure that is given."]}, "run_times": {"this_property": ["HSE06 single point with band energies (20 atoms, 64 k-points, bands at 10 k-points, spin-polarised): 5.2 min on 32 vCPUs (Intel Xeon).", "HSE06 single point (20 atoms, 64 k-points, spin-polarised): 5.2 min on 16 vCPUs (Intel Xeon).", "Together these used 4.2 vCPU-hours."]}}